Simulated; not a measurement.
{"formula": "InGaSn4", "space_group": "Immm", "property": "electric field gradients and quadrupole couplings", "method": {"name": "r²SCAN", "program": "dft", "known_error": "In our tests on 74 crystals, 83 quadrupole couplings of various elements lay typically 10% from the measured ones, and within 25% four times in five, though small ones can be far off."}, "notes": ["The gradients are for atoms at rest. Vzz is the tensor's principal value of largest size. A coupling is the size of eQVzz/h, for the isotope's tabulated quadrupole moment Q (Stone, IAEA, INDC(NDS)-0833, 2021).", "Spin–orbit coupling is left out, which can move the gradients at and beside In and Sn. In our tests it moved some heavy elements' by next to nothing, and Bi's in Bi₂Se₃ by over half.", "The remaining notes are on the crystal's structure and ground state.", "r²SCAN puts grey tin, the reference for Sn, about 0.1 eV per atom too far below white tin, the metal (against the real difference in Mehl et al., arXiv:2010.07168). So a metal's formation energy can be about 0.1 eV too high for each Sn atom, as our fit to measured intermetallics also finds, with a wide scatter. That changes its energy above the hull only where elemental Sn is a competing phase."], "caution": "Some of these results are doubtful; see the notes after them.", "structure": {"cell": {"a": 5.505, "b": 6.213, "c": 9.117}, "sites": [["In", "2a", 0, 0, 0], ["Ga", "2d", 0.5, 0, 0.5], ["Sn", "8l", 0, 0.2496, 0.3301]], "relaxed_in": "r²SCAN", "starting_structure": "a calculated one from the Alexandria database"}, "values": {"sites": {"In": {"Vzz_1e21_V_per_m2": 3.69, "asymmetry": 0.97, "isotope": "115In", "quadrupole_coupling_size_MHz": 68.9, "highest_NQR_line_MHz": 10.6}, "Ga": {"Vzz_1e21_V_per_m2": -2.54, "asymmetry": 0.74, "Vzz_axis": "along b (towards a neighbouring In)", "isotope": "69Ga", "quadrupole_coupling_size_MHz": 10.5, "highest_NQR_line_MHz": 5.7}, "Sn": {"Vzz_1e21_V_per_m2": -3.4, "asymmetry": 0.2}}}, "ground_state": {"method": "r²SCAN", "program": "dft", "energy_above_hull_meV_per_atom": 172, "magnetic_order": "none"}, "notes_on_the_results": {"notes": ["At Ga, a coarser mesh of k-points changes the gradient by 7%.", "By Löwdin's projections, Ga's p orbital along the axis of Vzz holds 0.56 electrons, and the two across it 0.48 each on average. These counts move charge from anions to cations, so they compare only between sites with like neighbours, and to about 0.03 electron. In our tests an imbalance of under 0.2 electron followed the gradient poorly.", "At In and Sn, a coarser mesh of k-points may change the gradient by up to a quarter, or by 0.04 × 10²¹ V/m² where it is small.", "Where the asymmetry is near 1, Vzz's sign and axis say little.", "The remaining notes are on the crystal's structure and ground state.", "The crystal's relaxation began in space group C2/m with 6 atoms in the primitive cell, and ended within 0.03 Å of the higher symmetry of space group Immm."]}, "run_times": {"this_property": ["r²SCAN single point with electric field gradients, 2 runs (6 atoms): 20 s (1,296 k-points) and 24 s (2,535 k-points) on 16 vCPUs (AMD EPYC).", "r²SCAN single point (6 atoms, 576 k-points): 41 s on 4 vCPUs (AMD EPYC).", "Together these used 14 vCPU-minutes."]}}